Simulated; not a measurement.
{"formula": "Sr3(PO4)2", "space_group": "P2_1/c", "property": "relaxed structure and formation energy", "method": {"name": "r²SCAN", "program": "dft", "known_error": "On oxides and halides in our tests, it missed measured formation enthalpies by 0.07 eV per atom and volumes by 1% on average. Its competing phases and elements may have used any of our builds. Put on one zero, their energies agreed within 0.13 meV per atom in nine of ten, but about one magnetic run in fifty ended in another state."}, "notes": ["A learned potential took the relaxation's first steps, and DFT finished it. No distortion of lower symmetry was looked for, except any that an order of spins or orbitals brings, so the crystal may be unstable against one.", "The hull is built from a list of measured and predicted phases of these elements, in the same method. Most of those were relaxed by a learned potential and then loosely by DFT, which in a few left the potential's cell as it was.", "A label such as Sr1 counts that element's sites, in the structure's order.", "The formation energy is relative to fcc Sr (ferromagnetic in r²SCAN, unlike the real metal; the moments lower that metal by about 8 meV per Sr atom), black P (measured enthalpies usually start from red P or else from white P, which lies higher) and O₂ molecules.", "The gap in r²SCAN is typically 20 to 30% too narrow, by our tests."], "structure": {"cell": {"a": 5.44, "b": 9.533, "c": 10.028, "beta": 118.65}, "sites": [["Sr", "2a", 0, 0, 0], ["Sr", "4e", 0.0571, 0.1332, 0.6569], ["P", "4e", 0.3267, 0.6725, 0.2504], ["O", "4e", 0.1818, 0.6006, 0.3334], ["O", "4e", 0.2063, 0.678, 0.7025], ["O", "4e", 0.2596, 0.5838, 0.1084], ["O", "4e", 0.3559, 0.1818, 0.1443]], "relaxed_in": "r²SCAN", "before_relaxation": {"source": "a guess, made by putting other elements into another crystal's structure, and relaxing or resizing it with learned potentials", "space_group": "P2_1/c", "cell": {"a": 5.61, "b": 9.508, "c": 9.945, "beta": 121.25}, "sites": [["Sr", "2a", 0, 0, 0], ["Sr", "4e", 0.092, 0.1311, 0.6672], ["P", "4e", 0.3202, 0.6845, 0.2638], ["O", "4e", 0.1798, 0.6119, 0.345], ["O", "4e", 0.2185, 0.6617, 0.7258], ["O", "4e", 0.2319, 0.6016, 0.1113], ["O", "4e", 0.3602, 0.184, 0.1288]]}}, "values": {"formation_energy_eV_per_atom": -3.063, "energy_above_hull_meV_per_atom": 99, "cohesive_energy_eV_per_atom": 5.75, "band_gap_eV": 5.0, "gap_is_direct": true, "least_direct_gap_eV": 5.0, "density_g_per_cm3": 3.3, "volume_Å3_per_atom": 17.55, "magnetic_order": "none", "dimensions_of_bonding": 3, "is_polar": false, "nearest_neighbours_Å": {"P–O": 1.53, "Sr–O": 2.42}, "neighbours": {"Sr1": "6 O (2 at 2.47, 2 at 2.48 and 2 at 2.51 Å) [SrO₆ octahedron, angles 78 to 102°]", "Sr2": "6 O at 2.42 to 2.87 Å", "P": "4 O (1 at 1.53, 1 at 1.54 and 2 at 1.55 Å)", "O1": "1 P at 1.55 Å and 3 Sr (1 at 2.51, 1 at 2.72 and 1 at 2.87 Å)", "O2, O3 and O4": "1 P at 1.53 to 1.55 Å and 2 Sr at 2.42 to 2.50 Å"}, "shortest_distances_of_other_pairs_Å": {"Sr–P": 3.19, "Sr–Sr": 3.79}, "lowest_mixture_of_other_formulas": [{"formula": "Sr10O(PO4)6", "space_group": "P3", "share_of_atoms": 0.788, "formation_energy_eV_per_atom": -3.138, "structure_is_from": "the Materials Project"}, {"formula": "Sr2P2O7", "space_group": "Pnma", "share_of_atoms": 0.211, "formation_energy_eV_per_atom": -3.023, "structure_is_from": "the Materials Project"}], "energy_above_that_mixture_meV_per_atom": 51}, "measured": ["Measured on Sr3(PO4)2 (trigonal, R-3m): density 4.53 g/cm³.", "Measured on Sr3(PO4)2 (R-3m): formation enthalpy -987.3 kcal/mol (298 K).", "Measured on Sr3(PO4)2 (R-3m): formation enthalpy -4129 kJ/mol, or -3.292 eV/atom (298 K).", "Measured on Sr3(PO4)2 (R-3m): formation enthalpy -980 kcal/mol (298 K).", "Measured on Sr3P2O8 (R-3m): volume 12.76 Å³/atom (diffraction).", "Measured on Sr3P2O8 (R-3m): volume 12.69 Å³/atom (diffraction)."], "notes_on_the_results": {"notes": ["Through its 6 O, Sr1 shares edges with 4 Sr, and corners with 6 P. Through its 6 O, Sr2 shares edges with 3 Sr and 2 P, and corners with 2 Sr (Sr–O–Sr 140°) and 2 P. Through its 4 O, P shares edges with 2 Sr, and corners with 5 Sr.", "The crystal lies 99 meV per atom above another structure of this formula, a measured one (COD 1529463) in space group R-3m. That structure has a formation energy of −3.162 eV per atom and 12.8 Å³ per atom, and is listed with 13 atoms in its primitive cell. On its own mesh of k-points, that structure's gap is 6.5 eV in r²SCAN.", "No moments survive from a start with parallel spins.", "The band gap is direct, at Γ."]}, "run_times": {"relaxation_and_ground_state": ["The learned potential PET-MAD, first guess at the structure, which DFT may not use (26 atoms): 22 s on 4 vCPUs (Intel Xeon).", "r²SCAN single point, 2 runs (26 atoms): 10 s (24 k-points, spin-polarised) and 14 s (90 k-points) on 16 vCPUs (AMD EPYC).", "r²SCAN relaxation (26 atoms, 24 k-points, 7 steps): 15 s on 16 vCPUs (AMD EPYC).", "r²SCAN single point with band energies (26 atoms, 24 k-points, bands at 68 k-points): 15 s on 16 vCPUs (AMD EPYC).", "r²SCAN single point with band energies (26 atoms, 24 k-points, bands at 5 k-points): 17 s on 4 vCPUs (AMD EPYC).", "Together these used 17 vCPU-minutes."]}}